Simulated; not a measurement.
{"formula": "YNi4B2", "space_group": "P4_2/mnm", "property": "relaxed structure and formation energy", "method": {"name": "r²SCAN", "program": "dft", "known_error": "On alloys and other crystals with few anions or none in our tests, it missed measured formation enthalpies by 0.05 eV per atom and volumes by 1.5% on average. Its competing phases and elements may have used any of our builds. Put on one zero, their energies agreed within 0.13 meV per atom in nine of ten, but about one magnetic run in fifty ended in another state."}, "notes": ["A learned potential took the relaxation's first steps, and DFT finished it. No distortion of lower symmetry was looked for, except any that an order of spins or orbitals brings, so the crystal may be unstable against one.", "The hull is built from a list of measured and predicted phases of these elements, in the same method. Most of those were relaxed by a learned potential and then loosely by DFT, which in a few left the potential's cell as it was.", "In our tests the cohesive energies of 22 transition metals missed by 0.4 eV per atom on average, and a compound carries its elements' errors in proportion.", "The states at the Fermi level are averaged over about 0.1 eV.", "The formation energy is relative to hcp Y (ferromagnetic in r²SCAN, unlike the real metal; the moments lower that metal by about 40 meV per Y atom), ferromagnetic fcc Ni and α-rhombohedral B.", "Our list of phases has no other structure of this formula, so none was compared."], "structure": {"cell": {"a": 6.832, "c": 3.28}, "sites": [["Y", "2a", 0, 0, 0], ["Ni", "8i", 0.1678, 0.5848, 0], ["B", "4f", 0.2737, 0.2737, 0]], "relaxed_in": "r²SCAN", "before_relaxation": {"source": "a calculated one from the Alexandria database", "space_group": "P4_2/mnm", "cell": {"a": 6.883, "c": 3.309}, "sites": [["Y", "2a", 0, 0, 0], ["Ni", "8i", 0.1686, 0.5845, 0], ["B", "4f", 0.2739, 0.2739, 0]]}}, "values": {"formation_energy_eV_per_atom": -0.403, "energy_above_hull_meV_per_atom": 83, "cohesive_energy_eV_per_atom": 5.42, "band_gap_eV": 0.0, "states_at_fermi_level_per_eV_per_atom": 0.47, "unenhanced_sommerfeld_coefficient_mJ_per_K2_per_mol_of_atoms": 1.1, "density_g_per_cm3": 7.49, "volume_Å3_per_atom": 10.94, "magnetic_order": "none", "dimensions_of_bonding": 3, "is_polar": false, "nearest_neighbours_Å": {"Ni–B": 2.12, "Y–B": 2.64}, "neighbours": {"Y": "6 B (2 at 2.64 and 4 at 2.73 Å), 12 Ni (8 at 2.86 and 4 at 3.06 Å) and 2 Y at 3.28 Å [YB₆ octahedron, angles 74 to 106°]", "Ni": "3 B (2 at 2.12 and 1 at 2.25 Å), 6 Ni (1 at 2.39, 4 at 2.45 and 1 at 2.57 Å) and 3 Y (2 at 2.86 and 1 at 3.06 Å)", "B": "6 Ni (4 at 2.12 and 2 at 2.25 Å) and 3 Y (1 at 2.64 and 2 at 2.73 Å)"}, "lowest_mixture_of_other_formulas": [{"formula": "YNi4B", "space_group": "P6/mmm", "share_of_atoms": 0.381, "formation_energy_eV_per_atom": -0.464, "structure_is_from": "the Materials Project"}, {"formula": "YNi2B2", "space_group": "C2/c", "share_of_atoms": 0.318, "formation_energy_eV_per_atom": -0.594, "structure_is_from": "the Materials Project"}, {"formula": "YNi12B6", "space_group": "R-3m", "share_of_atoms": 0.302, "formation_energy_eV_per_atom": -0.398, "structure_is_from": "the Materials Project"}], "energy_above_that_mixture_meV_per_atom": 83}, "notes_on_the_results": {"notes": ["No lower state came from starting with parallel spins."]}, "run_times": {"relaxation_and_ground_state": ["The learned potential PET-OMat, first guess at the structure, which DFT may not use (14 atoms): 8 s on 4 vCPUs (Intel Xeon).", "r²SCAN single point, 5 runs (14 atoms): from 16 s (72 k-points, spin-polarised) to 32 s (550 k-points) on 4 vCPUs (Intel Xeon), summing to 2.0 min.", "r²SCAN relaxation (14 atoms, 252 k-points, 5 steps): 7 s on 16 vCPUs (AMD EPYC).", "r²SCAN single point with band energies (14 atoms, 300 k-points, bands at 158 k-points): 13 s on 16 vCPUs (Intel Xeon).", "Together these used 14 vCPU-minutes."]}}